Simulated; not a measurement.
{"formula": "Ba2MgMoO6", "space_group": "Fm-3m", "property": "surface energy and band edges", "of": {"face": "(1 1 1)", "termination": "half a plane of Mg, with BaO3 at 1.21 Å beneath it as cut"}, "method": {"name": "r²SCAN on a slab, with HSE06 for the band edges that are marked so", "program": "dft", "known_error": "In our tests on ten faces, ionisation energies were on average 0.4 eV off in HSE06 and 0.8 in r²SCAN, and up to 1.1 and 1.7 too low (MgO), and seven faces' affinities 0.3 and 0.4 eV off on average, and up to 0.9 and 1.2; the surface energy is untested."}, "notes": ["The band edges are the crystal's own, and leave out the face's states in the gap.", "The cut leaves half of one plane on each side, and a face that ends in a whole plane can have very different values.", "The cut breaks 21.1 Ba–O (2.86 Å) and 10.6 Mg–O (2.12 Å) bonds per nm², for the two new faces together.", "The slab is bare and stoichiometric. A learned potential (PET-OMat) chose its cut and starting positions, from which r²SCAN relaxed it, with its middle held. A reconstruction may have been missed.", "The remaining notes are on the crystal's structure and ground state.", "The gap in r²SCAN is typically 20 to 30% too narrow, by our tests."], "structure": {"cell": {"a": 8.098}, "sites": [["Ba", "8c", 0.25, 0.25, 0.25], ["Mg", "4a", 0, 0, 0], ["Mo", "4b", 0.5, 0.5, 0.5], ["O", "24e", 0.2618, 0, 0]], "relaxed_in": "r²SCAN", "starting_structure": "a calculated one from the Materials Cloud three-dimensional crystals database, as copied in the data set Massive Atomic Diversity", "slab": {"atoms": 100, "thickness_A": 23.4, "surface_cell": {"a": 5.73, "b": 9.92, "gamma": 90.0}}}, "values": {"surface_energy_J_per_m2": 1.22, "ionisation_energy_eV": 4.21, "electron_affinity_eV": 1.71, "ionisation_energy_hse06_eV": 4.85, "electron_affinity_hse06_eV": 1.39, "gap_at_face_eV": 2.38, "filled_surface_states_above_valence_top_eV": 0.12, "tensile_surface_stress_averaged_over_directions_N_per_m": -0.9, "outer_atoms_move_out_from_slab_middle_A": {"Mg": -0.5}}, "ground_state": {"method": "r²SCAN", "program": "dft", "energy_above_hull_meV_per_atom": 0, "magnetic_order": "none"}, "run_times": {"this_property": ["The learned potential PET-OMat, first guess at the structure, which DFT may not use (10 atoms): 11 s on 4 vCPUs (AMD EPYC).", "The learned potential PET-OMat, screening and relaxations of candidate slabs, 3 runs (at most 128 atoms): from 57 s (1 face) to 6.5 min (7 faces) on 16 vCPUs (AMD EPYC), summing to 9.3 min.", "r²SCAN relaxation in a fixed cell, 8 runs (cell with vacuum): from 12 s (30 atoms, 9 k-points, 5 steps) to 60 s (100 atoms, 4 k-points, 7 steps) on 16 vCPUs (AMD EPYC), summing to 4.1 min.", "r²SCAN single point, 11 runs: from 9 s (10 atoms, 96 k-points) to 1.7 min (40 atoms, 12 k-points, cell with vacuum) on 4 vCPUs, summing to 6.1 min.", "r²SCAN single point, 6 runs (cell with vacuum): from 14 s (60 atoms, 6 k-points) to 54 s (100 atoms, 12 k-points) on 16 vCPUs (AMD EPYC), summing to 2.9 min.", "r²SCAN single point with band energies, 4 runs (cell with vacuum): from 30 s (50 atoms, 16 k-points, bands at 17 k-points) to 95 s (100 atoms, 12 k-points, bands at 18 k-points) on 16 vCPUs (AMD EPYC), summing to 4.2 min.", "r²SCAN single point with band energies (10 atoms, 4×4×4 k-mesh, bands at 1 k-point): 6 s on 4 vCPUs (AMD EPYC).", "HSE06 single point (10 atoms, 4×4×4 k-mesh): 5 s on 16 vCPUs (AMD EPYC 9R45).", "HSE06 single point, 4 runs (cell with vacuum): from 2.4 min (30 atoms, 9 k-points) to 18 min (60 atoms, 6 k-points) on 16 vCPUs (AMD EPYC), summing to 43 min.", "Together these used 17 vCPU-hours.", "These runs were for 4 cuts of its faces together."]}}